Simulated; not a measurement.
{"what": "the Si 2p and O 1s XPS lines at a defect", "defect": "a dangling bond on Si, backed by three Si (a centre of the Pb family)", "place": "1.2 Å into the Si from interface 1, Si(110) under SiO₂", "stack": "SiO₂ on Si(110) (model 2)", "series": ["XPS lines: the dangling bonds of one stack, in a stack of SiO₂ on Si(110) (model 2)"], "model": "The clean cell has 230 atoms and is 10.9 × 11.5 Å in the plane. It repeats 20 Å of Si and 10 Å of amorphous SiO₂, with no vacuum. In the plane the Si has r²SCAN's lattice constant (a = 5.444 Å). The film is one small, fully bonded network of about 2.4 g/cm³, which stands in for the glass. The channel's atoms with one, two and three bonds to O number 5, 1 and 6 at interface 1, and 3, 2 and 6 at interface 2. The cell is one of 48 networks that were annealed by switching bonds under a model of springs, with four H atoms on chosen sorts of site. The learned potential PET-MAD relaxed the lowest, and r²SCAN chose among eight for a low energy, a clean gap, a small field in the channel and a usual density. The cell was aged until 47 anneals and pushes with PET-MAD proposed nothing that r²SCAN put 0.01 eV lower. r²SCAN then relaxed its atoms and its period. A real interface has many local structures, and this is only one.", "method": "XPS binding energies by ΔSCF in VASP 6.6.1, with plane waves to 420 eV and PAW potentials, in the screened hybrid HSE06, the meta-GGA r²SCAN and the GGA PBEsol, each self-consistent. A binding energy is the total energy with one core electron taken from one atom, less the ground state's, with the atoms held. The valence electrons relax about the hole. The hole is spherical and has no spin, and the other core electrons are frozen, so there are no multiplets, spin–orbit splittings, satellites or widths. The structures were relaxed beforehand in our DFT code's HSE06. The runs have the one k-point (¼, ¼, ¼). The electron leaves the cell, and the hole's periodic images are removed by this study's own solution of Komsa and Pasquarello's model, with the layers' calculated optical permittivities. That leaves a lone hole at its nearest interface, with the thick layer on each side going on for ever, and with any layer of under 8.5 Å between them as it is. No layer has free carriers. The defect has the lowest form that a search found near its site, from starts that were built by rule or proposed by learned potentials. It's named as it was built, and its bonds show what it became. Only a few of the added and near atoms have a hole. Most near ones were picked for a bond to an added atom or for the largest change of their potential in our DFT code, so they aren't typical. Each charge has the spin that a search for lower electronic states found in our DFT code, and keeps it with the hole. Of the charges that stayed at the defect, those given are up to three that HSE06 has lowest as the Fermi level crosses the gap of Si, with the one at its top, and the neutral one of a bare O vacancy. None under −4 was tried, and those over +4 only for some impurities and added protons. The defect's own images are removed by that model too, with static permittivities, and its cell is lined up with the clean stack at the far atoms. The PAW files are H, O and Si_GW. VASP's warning from BRMIX comes once, as a charged cell's run starts from neutral atoms' densities, and is harmless there. Where mixing didn't settle, a run went on by direct minimisation, and any error from FEXCP is that first try's.", "known_errors": "Against measurements, this study's HSE06 values (r²SCAN's at metals) were off on average by 0.32 eV (28.4%) in 55 shifts of atoms at interfaces or defects (with the right sign in 50 of the 51 of 0.3 eV or more), 0.33 eV (12.1%) in 16 shifts between layers (with the right sign in 16 of the 16 of 0.3 eV or more) and 0.42 eV (42% of a typical shift of 1 eV) in 38 lines counted from another element's or from a metal's Fermi level. Our marks are 25% with nine right signs in ten for each of the first two groups, and 0.5 eV for the third. By those, the first misses. Without GeO₂'s values, whose miss led us to change Ge's PAW file, the first group was 0.29 eV (26.6%) off, and the first misses. 49 more measured values have no calculated one. A measured peak's assignment to a bonding is itself often inferred, and some were measured on another shell, as Ga's and Ge's 3d. Of the shifts in the first two groups, Si's 36 were 0.20 eV (10.8%) off; O's 12 were 0.50 eV (32.1%) off. As a test of the frozen core, HSE06's shifts between gas molecules were set against all-electron ΔSCF in PySCF: Si 2p was, on average over 5 shifts, 0.26 eV (12%) too large; O 1s was, on average over 15 shifts, 0.02 eV (1%) off. In r²SCAN, a cell of twice the area moved six shifts in three clean stacks by up to 0.04 eV (4% of a shift of 1 eV), and a 4 × 4 mesh of k-points by up to 0.01. A shift between two layers includes this model's interface dipole. Its error can only be judged from the band offsets, which have the functional's own error too. In our DFT code's HSE06 its barrier for holes from Si into amorphous SiO₂, as a mean over its interfaces, is 0.81 eV (18%) under the median of 4 laboratories' measurements. Over this study's defects the size checks average 0.02, 0.03 and 0.07 eV at charges 0, ±1 and ±2 (about 9, 3 and 6% of the initial-state changes), though far-reaching forms have none. At ±3 and ±4, where few have one, the correction for the defect's images averages 0.4 eV (25%). No higher charge has one, so those are the least sure. ", "notes": ["An unpaired electron splits the lines of the atoms that it lies on, and the values are of the mean.", "No value is given where it wasn't run, as r²SCAN's hole had drawn electrons into an empty level. That is so in HSE06 for Si115 in charge +1 and Si115 in charge 0.", "No value is given where the hole pulls an empty level under the filled ones, and draws electrons into it, which sudden photoemission need not do. That is so in r²SCAN and PBEsol for Si115 in charge +1 and Si115 in charge 0.", "No value is given where the far atoms' levels don't move as a lone hole would move them, so that its images can't be removed. That is so in PBEsol for O164 in charge +1."], "conventions": "A shift is positive where the binding energy is higher, and counts from a layer's mean line in the clean stack: Si 2p from that of the Si and O 1s from that of the amorphous SiO₂. A mean line is that of the layer's regular inner atoms, with their mean initial state and the mean screening of up to three of them. A shift's initial-state part is that of the core's Kohn–Sham level in the ground state, and its final-state part is the rest, which comes from how the hole is screened. Each binding energy is calculated as a difference from the same line in a gas, and put on an absolute scale by the measured Si 2p at 107.3 eV in SiH₄ (as given in Ozaki, arXiv:1607.05544, 2016) and O 1s at 539.9 eV in H₂O (as given in Huang, J. Chem. Theory Comput., 20, 7990, 2024). A shift uses no measured value. The valence edge of Si is its bulk's, at the layer's middle in the clean stack, in each functional's own bands, and a crystal's includes spin–orbit coupling. Its distance from this cell's last filled level is our DFT code's, with r²SCAN's for PBEsol. A measurement from the Fermi level is higher by that level's height over the edge. An IAO charge is an atom's charge in our DFT code's intrinsic atomic orbitals, in HSE06, without the hole. Atoms keep their numbers in the clean stack. A depth counts from the plane that divides two layers, which an interface's own atoms can lie on either side of. Both interfaces are Si(110) under SiO₂. Added atoms follow the last. A change is an atom's binding energy with the defect, less its own in the clean stack. Places in Å count from the defect's centre, with z across the layers. A size check is what a cell of twice the area, relaxed again, would add to a line's initial-state part, going by the potential at that atom in our DFT code's HSE06. The values don't include it.", "mean_lines_of_the_clean_stack": [{"line": "Si 2p", "layer": "Si", "inner_atoms": 91, "of_which_a_hole_counts_in_the_mean": 1, "shift_eV": "the zero", "Si 2p binding energy from the valence edge of Si, eV": {"HSE06": 99.14, "r²SCAN": 99.27, "PBEsol": 99.6}, "standard_deviation_of_their_initial_state_shifts_in_PBEsol_eV": 0.09, "slope_of_the_layer's_initial_state_shifts_along_z_in_PBEsol_eV_per_nm": -0.06, "part of the line that is screening by the other layers, in the continuum model, eV": 0.02}, {"line": "Si 2p", "layer": "amorphous SiO₂", "inner_atoms": 13, "of_which_a_hole_counts_in_the_mean": 3, "shift_eV": {"HSE06": 3.99, "r²SCAN": 4.12, "PBEsol": 3.74}, "Si 2p binding energy from the valence edge of Si, eV": {"HSE06": 103.14, "r²SCAN": 103.4, "PBEsol": 103.33}, "standard_deviation_of_their_initial_state_shifts_in_PBEsol_eV": 0.16, "slope_of_the_layer's_initial_state_shifts_along_z_in_PBEsol_eV_per_nm": 0.03, "part of the line that is screening by the other layers, in the continuum model, eV": -0.27}, {"line": "O 1s", "layer": "amorphous SiO₂", "inner_atoms": 29, "of_which_a_hole_counts_in_the_mean": 3, "shift_eV": "the zero", "O 1s binding energy from the valence edge of Si, eV": {"HSE06": 532.17, "r²SCAN": 532.49, "PBEsol": 532.66}, "standard_deviation_of_their_initial_state_shifts_in_PBEsol_eV": 0.17, "slope_of_the_layer's_initial_state_shifts_along_z_in_PBEsol_eV_per_nm": 0.03, "part of the line that is screening by the other layers, in the continuum model, eV": -0.3}], "the_same_atoms_in_the_clean_stack": [{"atom": "Si115", "place": "1.2 Å into the Si from interface 1", "bonds_angstrom": {"H121": 1.483, "Si116": 2.364, "Si111": 2.365, "Si104": 2.412}, "iao_charge": 0.03, "Si 2p shift, eV": {"HSE06": 0.04, "r²SCAN": 0.05, "PBEsol": 0.0}, "parts_of_PBEsol's_shift_eV": {"initial_state": -0.23, "final_state": 0.23}}, {"atom": "O164", "place": "0.1 Å into the amorphous SiO₂ from interface 1", "bonds_angstrom": {"Si158": 1.617, "Si111": 1.654}, "bond_angles_degrees": [150], "iao_charge": -0.91, "O 1s shift, eV": {"HSE06": -0.99, "r²SCAN": -1.0, "PBEsol": -1.01}, "parts_of_PBEsol's_shift_eV": {"initial_state": 0.06, "final_state": -1.07}}], "with_the_defect": [{"charge": "+1", "net_spin_moment_mu_B": 0, "Fermi levels at which our DFT code's HSE06 has it lowest of the charges that stayed at the defect, in eV over the valence edge of Si where that layer comes nearest, in a gap of 1.13 eV": [0.0, 0.09], "place": "1.5 Å into the Si from interface 1", "atoms_with_a_hole": [{"atom": "Si115", "which": "0.0 Å from the defect's centre", "place": "1.5 Å into the Si from interface 1", "bonds_angstrom": {"Si111": 2.341, "Si116": 2.352, "Si104": 2.372}, "bond_angles_degrees": [112, 116, 125], "iao_charge": 0.13, "size_check_eV": 0.02}, {"atom": "O164", "which": "3.5 Å from the defect's centre", "place": "0.1 Å into the amorphous SiO₂ from interface 1", "bonds_angstrom": {"Si158": 1.627, "Si111": 1.633}, "bond_angles_degrees": [151], "iao_charge": -0.9, "O 1s shift, eV": {"HSE06": -0.55, "r²SCAN": -0.69}, "change_eV": {"HSE06": 0.45, "r²SCAN": 0.32}, "size_check_eV": 0.03}], "near_atoms_angstrom": {"Si115": [0.0, 0.0, 0.0], "Si111": [1.11, 2.04, 0.29], "Si116": [1.01, -2.11, 0.23], "Si104": [-1.7, 0.16, -1.64], "Si102": [2.45, 1.69, -1.65], "O185": [2.15, -2.24, 1.39], "O164": [2.12, 2.33, 1.54], "Si108": [2.34, -2.04, -1.73], "Si93": [-0.37, 0.01, -3.61], "Si141": [-0.51, 3.72, 0.46], "O201": [-3.58, -0.64, 1.15], "O212": [-2.89, 1.76, 1.99], "Si105": [-3.02, -1.77, -1.77], "Si153": [-0.56, -3.86, 0.46], "Si92": [1.04, 1.86, -3.54], "Si100": [-3.2, 2.09, -1.66], "Si96": [0.92, -1.96, -3.58]}, "PBEsol's initial-state changes of the near atoms' lines, with no hole, eV": {"Si115 2p": 1.19, "Si111 2p": 0.61, "Si116 2p": 0.58, "Si104 2p": 0.43, "Si102 2p": 0.51, "O185 1s": 0.44, "O164 1s": 0.44, "Si108 2p": 0.48, "Si93 2p": 0.34, "Si141 2p": 0.36, "O201 1s": 0.25, "O212 1s": 0.25, "Si105 2p": 0.28, "Si153 2p": 0.36, "Si92 2p": 0.3, "Si100 2p": 0.31, "Si96 2p": 0.27}}, {"charge": "0", "net_spin_moment_mu_B": 1, "hirshfeld_spins_in_dft's_HSE06": {"Si115": 0.56}, "Fermi levels at which our DFT code's HSE06 has it lowest of the charges that stayed at the defect, in eV over the valence edge of Si where that layer comes nearest, in a gap of 1.13 eV": [0.09, 0.99], "place": "1.2 Å into the Si from interface 1", "atoms_with_a_hole": [{"atom": "Si115", "which": "0.0 Å from the defect's centre", "place": "1.2 Å into the Si from interface 1", "bonds_angstrom": {"Si116": 2.357, "Si111": 2.357, "Si104": 2.389}, "bond_angles_degrees": [106, 111, 118], "iao_charge": -0.11, "size_check_eV": 0.0}, {"atom": "O164", "which": "3.5 Å from the defect's centre", "place": "0.1 Å into the amorphous SiO₂ from interface 1", "bonds_angstrom": {"Si158": 1.618, "Si111": 1.653}, "bond_angles_degrees": [150], "iao_charge": -0.91, "O 1s shift, eV": {"HSE06": -0.99, "r²SCAN": -1.0, "PBEsol": -1.01}, "parts_of_PBEsol's_shift_eV": {"initial_state": 0.07, "final_state": -1.08}, "change_eV": {"HSE06": 0.01, "r²SCAN": 0.0, "PBEsol": -0.01}, "parts_of_PBEsol's_change_eV": {"initial_state": 0.01, "final_state": -0.02}, "size_check_eV": 0.0}], "near_atoms_angstrom": {"Si115": [0.0, 0.0, 0.0], "Si111": [1.27, 1.99, 0.0], "Si116": [1.16, -2.05, -0.04], "Si104": [-1.51, 0.17, -1.84], "O185": [2.29, -2.22, 1.14], "O164": [2.26, 2.33, 1.28], "O201": [-3.45, -0.62, 0.9], "Si102": [2.63, 1.73, -1.89], "Si141": [-0.32, 3.7, 0.17], "O212": [-2.76, 1.79, 1.75], "Si108": [2.51, -2.04, -1.97], "Si93": [-0.22, 0.04, -3.82], "Si153": [-0.37, -3.83, 0.17], "Si105": [-2.85, -1.74, -2.03], "Si146": [-1.67, 2.97, 2.06], "Si151": [-3.31, 0.33, 2.21], "O169": [-2.22, -0.11, 3.33]}, "PBEsol's initial-state changes of the near atoms' lines, with no hole, eV": {"Si115 2p": 0.16, "Si111 2p": 0.06, "Si116 2p": 0.06, "Si104 2p": 0.0, "O185 1s": 0.02, "O164 1s": 0.01, "O201 1s": 0.0, "Si102 2p": 0.05, "Si141 2p": -0.02, "O212 1s": -0.01, "Si108 2p": 0.05, "Si93 2p": -0.01, "Si153 2p": -0.01, "Si105 2p": -0.02, "Si146 2p": -0.02, "Si151 2p": -0.02, "O169 1s": -0.03}}, {"charge": "−1", "net_spin_moment_mu_B": 0, "Fermi levels at which our DFT code's HSE06 has it lowest of the charges that stayed at the defect, in eV over the valence edge of Si where that layer comes nearest, in a gap of 1.13 eV": [1.0, 1.13], "place": "0.9 Å into the Si from interface 1", "atoms_with_a_hole": [{"atom": "Si115", "which": "0.0 Å from the defect's centre", "place": "0.9 Å into the Si from interface 1", "bonds_angstrom": {"Si116": 2.364, "Si111": 2.364, "Si104": 2.417}, "bond_angles_degrees": [98, 102, 107], "iao_charge": -0.37, "Si 2p shift, eV": {"HSE06": -1.52, "r²SCAN": -1.49, "PBEsol": -1.3}, "parts_of_PBEsol's_shift_eV": {"initial_state": -1.28, "final_state": -0.02}, "change_eV": {"HSE06": -1.56, "r²SCAN": -1.54, "PBEsol": -1.3}, "parts_of_PBEsol's_change_eV": {"initial_state": -1.05, "final_state": -0.25}, "size_check_eV": -0.01}, {"atom": "O164", "which": "3.5 Å from the defect's centre", "place": "at interface 1", "bonds_angstrom": {"Si158": 1.61, "Si111": 1.675}, "bond_angles_degrees": [152], "iao_charge": -0.91, "O 1s shift, eV": {"HSE06": -1.55, "r²SCAN": -1.53, "PBEsol": -1.46}, "parts_of_PBEsol's_shift_eV": {"initial_state": -0.38, "final_state": -1.08}, "change_eV": {"HSE06": -0.56, "r²SCAN": -0.53, "PBEsol": -0.46}, "parts_of_PBEsol's_change_eV": {"initial_state": -0.44, "final_state": -0.02}, "size_check_eV": -0.02}], "near_atoms_angstrom": {"Si115": [0.0, 0.0, 0.0], "Si116": [1.3, -1.94, -0.37], "Si111": [1.41, 1.87, -0.33], "Si104": [-1.26, 0.17, -2.05], "O185": [2.45, -2.2, 0.81], "O201": [-3.34, -0.62, 0.6], "O164": [2.42, 2.31, 0.94], "O212": [-2.66, 1.82, 1.48], "Si141": [-0.13, 3.65, -0.18], "Si151": [-3.17, 0.34, 1.9], "O169": [-2.11, -0.11, 3.05], "Si146": [-1.51, 2.96, 1.72], "Si153": [-0.17, -3.8, -0.17], "Si105": [-2.65, -1.71, -2.33], "O189": [-0.57, 2.51, 2.97], "Si102": [2.8, 1.73, -2.2], "Si108": [2.67, -2.03, -2.28]}, "PBEsol's initial-state changes of the near atoms' lines, with no hole, eV": {"Si115 2p": -1.05, "Si116 2p": -0.5, "Si111 2p": -0.54, "Si104 2p": -0.43, "O185 1s": -0.45, "O201 1s": -0.34, "O164 1s": -0.44, "O212 1s": -0.38, "Si141 2p": -0.39, "Si151 2p": -0.33, "O169 1s": -0.37, "Si146 2p": -0.32, "Si153 2p": -0.37, "Si105 2p": -0.31, "O189 1s": -0.35, "Si102 2p": -0.39, "Si108 2p": -0.38}}], "agreement_of_the_functionals_on_the_changes": {"margin": 0.1, "all methods": {"on_each_atom's_sign": {"agree": 3, "disagree": 0, "too_close_to_tell": 1}, "on_each_pair's_order": {"agree": 6, "disagree": 0}}, "r²SCAN against HSE06": {"on_each_atom's_sign": {"agree": 3, "disagree": 0, "too_close_to_tell": 1}, "on_each_pair's_order": {"agree": 6, "disagree": 0}, "mean_difference": -0.0225, "mean_absolute_difference_as_percent_of_the_mean_size": 7.4, "mean_absolute_difference_in_changes_between_atoms_as_percent_of_their_mean_size": 7.7}, "PBEsol against HSE06": {"on_each_atom's_sign": {"agree": 2, "disagree": 0, "too_close_to_tell": 1}, "on_each_pair's_order": {"agree": 3, "disagree": 0}, "mean_difference": 0.113, "mean_absolute_difference_as_percent_of_the_mean_size": 17.8, "mean_absolute_difference_in_changes_between_atoms_as_percent_of_their_mean_size": 17.8}}, "median minutes for one hole on 32 CPUs, with each functional starting from the last one's orbitals": {"PBEsol": 2.9, "r²SCAN": 3.8, "HSE06": 14.3}, "run_times": ["single points of the ground state in VASP, in PBEsol, then r²SCAN, then HSE06, 4 runs (229 to 230 atoms): 1,480 to 2,386 s each on 32 vCPUs (AMD EPYC).", "single points with a core hole in VASP, in PBEsol, then r²SCAN, then HSE06, 13 runs (229 to 230 atoms): 926 to 2,519 s each on 32 vCPUs (AMD EPYC, Intel Xeon).", "single points with a core hole in VASP, in PBEsol, then r²SCAN, 2 runs (229 atoms): 492 to 793 s each on 32 vCPUs (AMD EPYC)."]}